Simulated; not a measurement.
{"formula": "BaCu7Zn5", "space_group": "Imm2", "property": "optical response and colour of a metal", "method": {"name": "r²SCAN", "program": "dft", "known_error": "In our tests on 21 metals, its reflectance near 633 nm missed the measured one by 4 percentage points in the median, but by 19 to 28 in copper, TiN and AuAl₂, and in an earlier test by 38 in VN."}, "notes": ["The spectrum is that of independent particles, without local fields or spin–orbit coupling. The free electrons' damping isn't calculated, but taken as 0.1 eV. The transitions between bands are smeared by 0.1 eV, and their lifetimes, which would smooth peaks and dips, are left out.", "A reflectance is a flat surface's at normal incidence, and the colour is that of its mirror reflection in daylight. They and ε are means over polarisations. The film is free-standing and has that mean ε, and the sunlight is AM1.5G. The sphere is far smaller than the wavelength, and a value for a range is a mean over photon energy.", "r²SCAN puts the filled d bands of Cu too high, so any transitions from them begin too low, in a true metal by some tenths of an eV.", "The lowest plasmon is taken as the first energy at which ε₁ rises through zero with an ε₂ under 2, or under 5 if that zero is sharp. The strongest peak of energy loss can lie far higher. Over 8 eV ε₁ often grazes zero, so the plasmon can be many eV wide, and another zero could have counted. Its energy hasn't been tested against measurement."], "structure": {"cell": {"a": 4.85, "b": 9.066, "c": 8.985}, "sites": [["Ba", "2a", 0, 0, 0], ["Cu", "2a", 0, 0, 0.3626], ["Cu", "2a", 0, 0, 0.6435], ["Cu", "2b", 0, 0.5, 0.2412], ["Cu", "4d", 0, 0.2368, 0.5047], ["Cu", "4d", 0, 0.3582, 0.0061], ["Zn", "2b", 0, 0.5, 0.7641], ["Zn", "8e", 0.2512, 0.2469, 0.7545]], "relaxed_in": "r²SCAN", "starting_structure": "a guess, made by putting other elements into a known structure and scaling its cell"}, "values": {"unscreened_plasma_energy_of_free_electrons_eV": 5.03, "least_unscreened_plasma_energy_over_polarisations_eV": 4.93, "polarisation_of_plasmon_and_onset": "none, as they are those of the mean ε", "lowest_plasmon_eV": 11.06, "interband_onset_eV": null, "reflectance_percent": {"450 nm": 59, "550 nm": 69, "633 nm": 76, "650 nm": 76}, "permittivity_at_633_nm": {"ε1": -17, "ε2": 13}, "interband_ε2": {"0.5 eV": 92, "0.75 eV": 56, "1 eV": 48, "1.25 eV": 41, "1.5 eV": 27, "2 eV": 12, "3 eV": 8.3, "5 eV": 5.1}, "plasmonic_quality_−ε1/ε2_at_633_nm": 1.2, "colour_CIELAB": {"L*": 87, "a*": 3, "b*": 9, "C*": 9}, "sunlight_absorbed_by_an_opaque_piece_percent": 27, "daylight_through_a_10_nm_film_percent": 32, "width_of_hyperbolic_range_eV": 0.0, "absorption_of_a_small_sphere_in_water_um2_per_um3": {"400 to 700 nm": 21, "700 to 1350 nm": 3.0}, "mean_interband_ε2_from_800_to_2500_nm": 50}, "ground_state": {"method": "r²SCAN", "program": "dft", "energy_above_hull_meV_per_atom": 114, "magnetic_order": "none"}, "notes_on_the_results": {"notes": ["The free electrons' plasma energy is 5.03 eV (5.1 along a, 5.1 along b and 4.9 along c). With the transitions between bands, the lowest plasmon lies at 11.06 eV, where the mean ε₁ rises through zero and ε₂, with the free electrons' part, is 1.2.", "The mean ε₂ of the transitions between bands is already over 1 at 0.3 eV, the lowest energy that is looked at, so no onset is given. A clear window, in which it stays under 1 just above the plasmon, is looked for only where the plasmon lies under 5 eV.", "At 633 nm, depending on the polarisation, it reflects 75% along a, 79% along b and 74% along c, a contrast of 4 points by the unrounded values.", "The absorption of a small sphere of it in water has no strong, clear peak between 0.5 and 5 eV, but rises to 104 μm² per μm³ by 5 eV. The sphere's plasmon needs ε₁ near −3.5 and a small ε₂."]}, "run_times": {"this_property": ["r²SCAN single point with independent-particle optics (13 atoms, 320 k-points, 80-point k-mesh for the optics, 169 bands, k·p interpolation between the k-points): 2.8 min on 4 vCPUs (Intel Xeon)."]}}